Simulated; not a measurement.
{"formula": "La4AlSn3", "space_group": "Pmm2", "property": "Bader charges", "method": {"name": "r²SCAN, with Bader's analysis of the density", "program": "our DFT code", "known_error": "In our tests on over 100 crystals, our DFT code's and VASP's mean charges of an element differed by 0.01 e in the median, and by about 0.3 e at most, in perchlorates, where our DFT code's match a calculation with all the electrons."}, "notes": ["Sites are numbered by element in the order of the structure's list, and are given only where an element's atoms differ by 0.05 e or more.", "A Bader charge is not an oxidation state: in a salt it's usually smaller, and in an alloy it also counts how the atoms share the space.", "Our own script averages the atoms' charges, and gives any maximum of the density on a bond between two like atoms of a non-metal or metalloid to those atoms.", "Electrons between the atoms, as in an electride, count as an atom's unless the density has a maximum there.", "The values leave out spin–orbit coupling."], "caution": "The crystal's structure or ground state is in some doubt; see the notes after the results.", "structure": {"cell": {"a": 4.429, "b": 4.779, "c": 11.985}, "sites": [["La", "1a", 0, 0, 0], ["La", "1b", 0, 0.5, 0.4921], ["La", "1c", 0.5, 0, 0.7149], ["La", "1d", 0.5, 0.5, 0.2187], ["Al", "1a", 0, 0, 0.2817], ["Sn", "1b", 0, 0.5, 0.7711], ["Sn", "1c", 0.5, 0, 0.4287], ["Sn", "1d", 0.5, 0.5, 0.9392]], "relaxed_in": "r²SCAN", "starting_structure": "a calculated one from the Alexandria database"}, "values": {"mean_charges_e": {"La": 1.28, "Al": -0.68, "Sn": -1.48}, "charges_of_unlike_sites_e": {"La1": 1.28, "La2": 1.3, "La3": 1.3, "La4": 1.25, "Sn1": -1.29, "Sn2": -1.86, "Sn3": -1.3}, "mean_basin_volumes_Å3": {"La": 27.3, "Al": 29.7, "Sn": 38.3}}, "ground_state": {"method": "r²SCAN", "program": "our DFT code", "energy_above_hull_meV_per_atom": 39, "magnetic_order": "antiferromagnetic"}, "notes_on_the_results": {"notes": ["The remaining notes are on the crystal's structure and ground state.", "DFT often gives a metal weak moments that the real one lacks, so this one's may not be real."]}, "run_times": {"this_property": ["Our DFT code, r²SCAN single point with Bader charges (16 atoms, 216 k-points, spin-polarised): 2.0 min on 16 vCPUs (AMD EPYC)."]}}